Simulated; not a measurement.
{"formula": "ZnSc4Se3", "space_group": "Cmmm", "property": "orbital make-up of the electronic states", "method": {"name": "r²SCAN, with Löwdin's projections of the states", "program": "our DFT code", "known_error": "In our tests on 61 crystals, our DFT code and VASP agreed within 0.05 eV on a centre and 1 point on a share nine times in ten, but another choice of orbitals often changes a share by 10 to 60% of itself, and typically moves a centre by 0.1 eV, or by 0.3 for an early metal's d and 0.7 for a metal's p."}, "notes": ["Our DFT code projects the states on free atoms' orbitals, made orthogonal by Löwdin's method, and our own script averages over energy, so counts and shares are approximate.", "A shell's centre is the mean energy of the middle 80% of its filled states, over all its element's atoms, and its marks are the means around their 10% and 90% points. Its count includes its share of the bonds, so a formally empty shell has one too.", "In our tests against measurement (in arXiv:1505.05245 and arXiv:2007.11150), r²SCAN put the d states of Zn and Cd 1.6 to 3.2 eV too high.", "Energies are from the Fermi level, and states are counted down to −17 eV. A shell may have gaps between its marks, so its centre is a mean and needn't be a level. Weight in a distant band can pull a mark far out, and the centre too.", "Densities of states are of both spins, and are converged to about 5%, except beside narrow peaks and in dips. Those at the Fermi level are averaged over about 0.1 eV, so beside a steep edge they take in its tail.", "The rest of the states lies in shells that aren't named, such as most elements' outer s, or in no orbital, as between the atoms. Most metals' empty p shells aren't projected on, so their neighbours' counts and shares take in part of that weight.", "The d shell of Sc is wide enough to take in part of the neighbours' states, so its weight in the filled states and at the Fermi level can be too high.", "These states are calculated without spin–orbit coupling, which would split Se 4p."], "values": {"filled_shells": {"Zn 3d": {"electrons_per_atom": 9.9, "centre_eV": -7.25, "lower_mark_eV": -7.3, "upper_mark_eV": -7.2}, "Sc 3d": {"electrons_per_atom": 2.0, "centre_eV": -2.43, "lower_mark_eV": -7.3, "upper_mark_eV": -0.3}, "Se 4p": {"electrons_per_atom": 4.8, "centre_eV": -4.79, "lower_mark_eV": -6.2, "upper_mark_eV": -3.7}}, "states_at_the_fermi_level_per_eV_per_atom": 0.33, "mean_states_per_eV_per_atom_in_ranges_from_the_fermi_level": {"−1.5 to 0 eV": 0.49, "−0.3 to 0 eV": 0.45, "0 to 0.3 eV": 0.33, "0 to 1.5 eV": 0.69}, "shares_at_the_fermi_level_percent": {"Sc 3d": 79, "Se 4p": 6, "the rest": 15}, "states_at_the_fermi_level_per_eV_per_atom_of_its_element": {"Zn 3d": 0.011, "Sc 3d": 0.52, "Se 4p": 0.052}}, "structure": {"cell": {"a": 7.914, "b": 10.969, "c": 3.767}, "sites": [["Zn", "2a", 0, 0, 0], ["Sc", "4h", 0.2442, 0, 0.5], ["Sc", "4i", 0, 0.2416, 0], ["Se", "2b", 0.5, 0, 0], ["Se", "4f", 0.25, 0.25, 0.5]], "relaxed_in": "r²SCAN", "starting_structure": "a calculated one from the Alexandria database"}, "ground_state": {"method": "r²SCAN", "program": "our DFT code", "energy_above_hull_meV_per_atom": 45, "magnetic_order": "none"}, "notes_on_the_results": {"notes": ["Within 1.5 eV of the Fermi level the density of states, per eV and atom and averaged over about 0.1 eV, is highest (1.38) at the upper end of that range. Within 1.5 eV of the Fermi level it is lowest (0.085) at the lower end of that range."]}, "run_times": {"this_property": ["Our DFT code, r²SCAN single point with density of states (8 atoms, 360 k-points, 1,700-point k-mesh for the density of states): 19 s on 16 vCPUs (AMD EPYC)."]}}